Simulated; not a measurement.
{"formula": "RbMnSbI6", "space_group": "P312", "property": "effective masses", "method": {"name": "r²SCAN+U+rVV10 without spin–orbit coupling or phonons, as the bare bands' conductivity masses, averaged over each edge's carriers at 300 K", "program": "The DFT code and BoltzTraP2 26.3.1"}, "notes": ["A carrier's mass is the harmonic mean over directions.", "The distance to the next band is the least at one k-point, among the states within 0.1 eV of the edge.", "Spin–orbit coupling on its heavy atoms can change the masses markedly.", "The moments are held in their order, which a real crystal may have lost at 300 K. Another order, even of nearly the same energy, can halve or double a heavy mass.", "These masses can depend strongly on the U, and with the same U two codes differed by a quarter in one of our tests. Real carriers in such a crystal may hop as small polarons, which are left out.", "The remaining notes are on the crystal's structure and ground state.", "In our tests on five chlorides and bromides, the gap in r²SCAN with a U was up to 1.5 eV too narrow.", "With spin–orbit coupling a gap in r²SCAN+U+rVV10 is usually too narrow, so it needn't be nearer the real one than the gap without.", "r²SCAN+U+rVV10 can choose the wrong magnetic order, or give one to a crystal that really has none."], "caution": "Some of these results are doubtful; see the notes after them.", "values": {"electron_mass_mₑ": 1.2, "electron_masses_by_direction_mₑ": {"in the ab plane": 1.3, "along c": 0.95}, "electron_density_of_states_mass_mₑ": 2.0, "effective_density_of_conduction_states_at_300_K_per_cm3": 7.3e+19, "distance_to_the_next_conduction_band_of_its_spin_eV": 0.01, "hole_mass_mₑ": 9.5, "hole_masses_by_direction_mₑ": {"in the ab plane": 10, "along c": 8.1}, "hole_density_of_states_mass_mₑ": 11, "effective_density_of_valence_states_at_300_K_per_cm3": 9.4e+20, "distance_to_the_next_valence_band_of_its_spin_eV": 0.0}, "structure": {"cell": {"a": 7.66, "c": 7.75}, "sites": [["Rb", "1a", 0, 0, 0], ["Mn", "1d", "1/3", "2/3", 0.5], ["Sb", "1f", "2/3", "1/3", 0.5], ["I", "6l", 0.0112, 0.377, 0.7225]], "relaxed_in": "r²SCAN+U+rVV10 (U = 1.7 eV on Mn)", "starting_structure": "a calculated one from the Alexandria database"}, "ground_state": {"method": "r²SCAN+U+rVV10", "program": "dft", "energy_above_hull_meV_per_atom": 48, "magnetic_order": "antiferromagnetic"}, "notes_on_the_results": {"notes": ["The magnetic cell is twice as large as the crystal's primitive cell. That folds the bands, so the next band can be the same one, brought from another wavevector.", "The remaining notes are on the crystal's structure and ground state.", "The spins lie 7.7 Å or more apart and hardly couple, so they would be paramagnetic at all but the lowest temperatures.", "The ground state's band edges weren't searched for again with spin–orbit coupling, so its gap with that may be too wide."], "on_the_method": {"known_error": "We have no test on magnets or on bands as narrow as its holes', whose masses depend strongly on the functional and the U, and whose real carriers often hop as small polarons."}}, "run_times": {"this_property": ["r²SCAN+U+rVV10 single point with band energies, 6 runs (18 atoms, 96 k-points, spin-polarised): from 60 s (bands at 27 k-points) to 8.7 min (bands at 320 k-points) on 16 vCPUs (Intel Xeon), summing to 27 min.", "BoltzTraP2, band interpolation and Boltzmann transport (18 atoms, 22 bands, 435 irreducible k-points): 4 s on 4 vCPUs (AMD EPYC).", "Together these used 7.2 vCPU-hours."]}}